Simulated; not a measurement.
{"formula": "K3CeNp2O9", "space_group": "Cm", "property": "relaxed structure and formation energy", "method": {"name": "r²SCAN", "program": "dft", "known_error": "On compounds of Pa to Cm in our tests, with or without rVV10, it missed over 50 measured formation enthalpies by 0.07 to 0.08 eV per atom and 147 volumes by 2.2% on average."}, "notes": ["A learned potential took the relaxation's first steps, and DFT finished it. No distortion of lower symmetry was looked for, except any that an order of spins or orbitals brings, so the crystal may be unstable against one.", "The values with spin–orbit coupling rest on a further run, with no atom moved and the spins started along c. All the others leave it out. With Pa to Cm we haven't tested the coupling's effect on the formation energy against measurement, and it can differ much between functionals and between programs.", "The hull is built from a list of measured and predicted phases of these elements, in the same method. Most of those were relaxed by a learned potential and then loosely by DFT, which in a few left the potential's cell as it was.", "In our tests the cohesive energies of Th to Cm missed by up to 1 eV per atom.", "A label such as K1 counts that element's sites, in the structure's order.", "The formation energy is relative to bcc K, fcc Ce, α-Np and O₂ molecules.", "Our list of phases has no other structure of this formula, so none was compared.", "A partly filled 5f shell has several states in r²SCAN, and a calculation can end in one that is up to 0.1 eV per atom above the lowest, with another gap and another ranking of the magnetic orders. An order of the 5f electrons can distort a crystal far more here than it really does: in our tests it strained a cubic one by 3.5%.", "The moments on neptunium are the spins alone, without the orbital moment, which opposes the spin and is usually as large or larger. The real moments on neptunium, and their order, may be quite different, or they may vanish.", "Neptunium has no stable isotope, so this crystal is radioactive.", "Its two gaps alone don't show whether spin–orbit coupling has inverted the bands.", "With spin–orbit coupling a gap in r²SCAN is usually too narrow, unless the bands are inverted, so it needn't be nearer the real one than the gap without.", "r²SCAN can choose the wrong magnetic order, or give one to a crystal that really has none."], "caution": "Some of these results are doubtful; see the notes after them.", "values": {"formation_energy_eV_per_atom": -2.976, "energy_above_hull_meV_per_atom": 44, "cohesive_energy_eV_per_atom": 5.7, "band_gap_eV": 0.73, "gap_is_direct": true, "least_direct_gap_eV": 0.73, "density_g_per_cm3": 6.08, "volume_Å3_per_atom": 15.95, "magnetic_order": "ferrimagnetic", "kind_of_order_is_decided_in_this_method": true, "net_moment_μB_per_formula_unit": 1.0, "formation_energy_with_spin_orbit_eV_per_atom": -3.006, "band_gap_with_spin_orbit_eV": 0.47, "dimensions_of_bonding": 3, "is_polar": true, "nearest_neighbours_Å": {"Np–O": 2.0, "Ce–O": 2.16, "K–O": 2.96}, "neighbours": {"K1, K2 and K3": "12 O at 2.96 to 3.15 Å [KO₁₂ cuboctahedron]", "Ce": "6 O (2 at 2.16, 1 at 2.21 and 3 at 2.32 Å) [CeO₆ octahedron, angles 87 to 94°]", "Np1": "6 O at 2.00 to 2.26 Å [NpO₆ octahedron, uneven bonds]", "Np2": "6 O at 2.02 to 2.22 Å [NpO₆ octahedron, uneven bonds]", "O1 and O6": "2 Np at 2.04 to 2.26 Å (175° apart) and 4 K at 2.97 to 3.15 Å", "O2, O3, O4 and O5": "1 Np at 2.00 to 2.14 Å, 1 Ce at 2.16 to 2.32 Å and 4 K at 2.96 to 3.13 Å"}, "shortest_distances_of_other_pairs_Å": {"K–Ce": 3.7, "K–Np": 3.71}, "lowest_mixture_of_other_formulas": [{"formula": "K2NpO4", "space_group": "I4/mmm", "share_of_atoms": 0.7, "formation_energy_eV_per_atom": -2.722, "structure_is_from": "the Materials Project"}, {"formula": "Ce2NpO6", "space_group": "Immm", "share_of_atoms": 0.3, "formation_energy_eV_per_atom": -3.714, "structure_is_by_analogy": true}], "energy_above_that_mixture_meV_per_atom": 44}, "structure": {"cell": {"a": 10.572, "b": 6.087, "c": 7.434, "beta": 90.32}, "sites": [["K", "2a", 0, 0, 0], ["K", "2a", 0.3329, 0, 0.3293], ["K", "2a", 0.6656, 0, 0.6638], ["Ce", "2a", 0.6649, 0, 0.1662], ["Np", "2a", 0.0008, 0, 0.4988], ["Np", "2a", 0.3328, 0, 0.8285], ["O", "2a", 0.1549, 0, 0.6682], ["O", "2a", 0.499, 0, 0.983], ["O", "2a", 0.8501, 0, 0.3357], ["O", "4b", 0.0896, 0.2477, 0.3386], ["O", "4b", 0.2584, 0.235, 0.9874], ["O", "4b", 0.4053, 0.2375, 0.6656]], "relaxed_in": "r²SCAN", "before_relaxation": {"source": "a calculated one from the Alexandria database", "space_group": "P-3m1", "cell": {"a": 6.114, "c": 7.493}, "sites": [["K", "1a", 0, 0, 0], ["K", "2d", "1/3", "2/3", 0.3356], ["Ce", "1b", 0, 0, 0.5], ["Np", "2d", "1/3", "2/3", 0.8361], ["O", "3e", 0.5, 0, 0], ["O", "6i", 0.1735, 0.8265, 0.6763]]}}, "notes_on_the_results": {"notes": ["The crystal's relaxation began in space group P-3m1 with 15 atoms in the primitive cell, and didn't keep that symmetry.", "Through its 6 O, Ce shares corners with 6 Np. Through its 6 O, each Np shares corners with 3 Ce and 3 Np (Np–O–Np 175°). That count leaves out K.", "The starting structure's symmetry leaves electrons in a partly filled degenerate level, so strains that split it were tried too, and led to this state.", "Spin–orbit coupling, which the search of orders leaves out, splits an f shell's levels by itself, so the real crystal may gain nothing by distorting.", "The band gap is direct, at a point near k = (0.01, 0.6, 0.5). Both edges of the gap belong to the majority spin. The conduction bands are as low at the zone-boundary point k = (0, 0, 0.5), to within 0.01 eV. r²SCAN puts the filled 5f levels of neptunium too high and the empty ones too low, so the real gap may be much wider than r²SCAN's, as it was by 1.5 to 2 eV in our tests of three dioxides. Here k is in the reciprocal axes of the conventional cell."]}, "run_times": {"relaxation_and_ground_state": ["The learned potential PET-OMat, first guess at the structure, which DFT may not use (15 atoms): 6 s on 4 vCPUs (AMD EPYC).", "r²SCAN single point, 5 runs (15 atoms): from 32 s (144 k-points, light settings) to 2.3 min (144 k-points, spin-polarised, light settings) on 4 vCPUs (Intel Xeon), summing to 6.9 min.", "r²SCAN single point, 41 runs (spin-polarised): from 21 s (15 atoms, 100 k-points, light settings) to 11 min (30 atoms, 72 k-points, light settings) on 16 vCPUs (Intel Xeon), summing to 77 min.", "r²SCAN relaxation, 5 runs (spin-polarised): from 97 s (15 atoms, 144 k-points, 5 steps) to 13 min (15 atoms, 90 k-points, 30 steps) on 16 vCPUs (Intel Xeon), summing to 29 min.", "r²SCAN single point with band energies, 3 runs (15 atoms, spin-polarised): from 49 s (48 k-points, bands at 16 k-points) to 3.1 min (144 k-points, bands at 156 k-points) on 16 vCPUs (Intel Xeon), summing to 5.8 min.", "r²SCAN+SOC single point with band energies, 2 runs (15 atoms, 48 k-points): 6.3 min (bands at 16 k-points) and 22 min (with a search for the band edges over many further k-points) on 16 vCPUs (Intel Xeon).", "Together these used 38 vCPU-hours."]}}